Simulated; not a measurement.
{"material": "amorphous SiO₂/largely crystalline HfO₂ with an oxide layer of 75% Pr and 25% P", "family": "dipole layers between amorphous silica and largely crystalline hafnia", "design": {"dopant": "Pr", "codopant": "P", "share": 25}, "added_cations_1e14_per_cm2": {"P": 1.81, "Pr": 5.44}, "method": "Learned potentials made this structure. NEP89 quenched the two films, and PET-MAD relaxed them, and then, with every mass set to 25 u, melted the middle of the stack at 5000 K, held it at 3200 K for 4.5 ps, cooled it to 1400 K in 9 ps and then to 100 K, and relaxed it. r²SCAN in our DFT code at 500 eV (PAW, Γ point, dipole correction) then relaxed it for up to 12 steps, towards 0.12 eV/Å. Atoms tagged 0 stayed where the potentials put them, and those tagged 2 moved as one body. The undoped stacks' and crystalline oxides' values were calculated beforehand in our DFT code, with the same PAW files. A threshold shift is the vacuum step of a blank, which is the same stack with a layer of HfO₂, less this stack's. The learned potential is poor for open 4f shells, so it melted La in place of Pr, and only the DFT relaxation tells the two apart. There Pr is trivalent, with its 4f electrons held in the core, so their levels are left out of the gap. In trials with P alone, no chain of bonds joined the silica to the hafnia in 3 of 16 cells. The shift of such a cell is that of two separate faces with the oxide between them, and not of a bonded gate stack.", "check_against_measurements": "This method missed its check: for six elements, differences between mean shifts were 0.32 V off, where 0.25 was allowed and predicting no change gives 0.44. That supports a large change's direction, and not its size. The other quantities are unchecked. No measured shift was compared for P. No measured shift was compared for Pr.", "limits": "There is no silicon channel, gate metal or fixed charge, and the layer was put at the interface by hand. The potentials have no explicit long-range electrostatics. PET-MAD's energies favour large dipoles more than r²SCAN's do, so it probably exaggerates differences between layers. The slab's free faces can set its gap. The melt's height is fixed by an assumed volume for each oxide, which the added thickness mostly repeats.", "note": "This is one small glass. Its step scatters from glass to glass by 0.6 to 1.2 V, depending on the layer, so only the mean of many is a prediction. A state's shares are as our DFT code divides it among the atoms, and another division would give other shares.", "caution": "Some of these results are doubtful; see the notes after them.", "zero_of_the_shifts": "The blank only adds HfO₂ to HfO₂, which should shift nothing, yet its vacuum step lies 0.26 ± 0.05 V from that of the stack with no layer, for an unknown cause. So the zero of these shifts is unsure by about that much, and those from the blank were mostly more negative than the measured ones.", "threshold_shift_of_all_cells_V": {"mean": -0.484, "standard_error": 0.085, "cells": 127, "mean_from_the_stack_with_no_layer": -0.223}, "r2SCAN": {"vacuum_step_hafnia_less_silica_eV": -0.884, "slab_gap_eV": 3.95, "highest_filled_state_shares": {"O": 0.94, "Si": 0.0, "Hf": 0.06, "P": 0.0, "Pr": 0.0}, "lowest_empty_state_shares": {"O": 0.42, "Si": 0.0, "Hf": 0.58, "P": 0.0, "Pr": 0.0}, "threshold_shift_V": -0.171, "largest_force_left_eV_per_angstrom": 1.188, "dopants": {"P": {"effective_coordination_number": 3.95, "oxygen_bond_angstrom": 1.545, "share_of_its_oxygens_on_Si": 0.38, "share_of_its_oxygens_on_Hf": 0.5}, "Pr": {"effective_coordination_number": 5.9, "oxygen_bond_angstrom": 2.436, "share_of_its_oxygens_on_Si": 0.4, "share_of_its_oxygens_on_Hf": 0.63}}, "Si_O_Si_bridges": 42, "oxygens_on_one_Si": 12, "O_O_bonds": 0}, "structure_from_the_learned_potentials": {"cell_angstrom": [10.5, 10.5, 30.0], "elements": "O Si O O O Si Si Si Si O O Si O O Si O O Si O O O Si O O O O O Si Si Si O O O O O Si O Si O Si O O O Si Si O O O Si Si O O Si O Si O O O O O O Si O O Si O O O O O O Si Hf O O Hf O Hf O Hf O O Hf O Hf O O O O O Hf Hf Hf O O Hf O O O Hf O Hf O Hf O O O O Hf Hf Hf Hf O Hf O O O Hf O O O O O Hf O Hf O O O O Hf O O O O Hf O O O O O Hf O O O P Pr Pr O O O P O Pr O O O O O O Pr Pr Pr O O O", "tags": "0001011010000111101011011110001101000101110000011001111010000110010101112222112111222211111122212211222211112211122221122121221111122111212222111111111111111111111111", "positions_angstrom": [[9.705, 2.914, 5.465], [5.353, 4.503, 6.875], [2.316, 9.972, 5.989], [6.266, 3.585, 10.75], [0.91, 6.389, 7.805], [9.536, 4.036, 14.285], [6.458, 9.738, 11.006], [0.956, 6.766, 6.206], [1.664, 8.366, 11.427], [6.154, 0.969, 8.071], [7.594, 1.298, 5.903], [10.492, 2.656, 8.615], [0.578, 3.699, 7.519], [7.256, 8.744, 10.057], [4.944, 2.709, 11.207], [1.727, 7.392, 10.154], [1.421, 9.862, 10.715], [9.18, 1.547, 6.241], [5.104, 9.982, 10.238], [6.654, 5.392, 6.496], [1.34, 3.087, 11.622], [5.363, 0.898, 16.525], [1.204, 1.643, 8.993], [4.974, 0.221, 15.119], [0.51, 3.689, 14.918], [5.351, 1.89, 12.517], [9.605, 4.105, 12.619], [7.882, 5.614, 7.501], [3.874, 9.891, 6.526], [2.011, 6.292, 8.991], [0.341, 7.742, 12.341], [6.463, 6.21, 10.2], [5.508, 2.968, 6.358], [2.045, 5.475, 12.479], [10.183, 0.298, 5.892], [0.75, 9.684, 6.455], [4.953, 0.424, 5.823], [7.652, 7.23, 9.748], [9.308, 1.839, 7.84], [2.326, 4.38, 11.364], [9.682, 0.198, 9.815], [3.824, 3.822, 11.492], [0.666, 5.363, 5.383], [6.073, 1.426, 6.505], [3.725, 6.947, 6.688], [9.153, 5.271, 6.657], [5.13, 4.514, 8.496], [2.097, 4.888, 9.798], [10.236, 3.061, 11.565], [10.303, 4.247, 6.198], [4.221, 5.457, 6.231], [9.858, 3.265, 9.991], [0.768, 0.092, 9.412], [9.1, 9.515, 12.092], [6.326, 4.684, 9.6], [3.804, 10.355, 8.09], [9.597, 1.614, 12.065], [2.442, 7.147, 5.752], [4.506, 8.368, 6.451], [0.769, 9.697, 8.088], [0.193, 8.203, 5.989], [9.277, 7.905, 12.011], [7.379, 0.585, 11.17], [7.91, 7.113, 8.152], [4.909, 0.551, 9.04], [2.78, 8.475, 12.544], [7.689, 4.542, 8.723], [4.466, 1.862, 9.885], [3.37, 6.848, 8.285], [8.022, 7.425, 12.999], [9.008, 7.08, 10.642], [9.004, 0.37, 11.23], [0.867, 6.552, 24.179], [0.859, 2.55, 22.611], [0.867, 5.075, 22.795], [4.365, 1.298, 24.191], [1.112, 8.483, 15.132], [7.777, 9.092, 16.708], [2.617, 5.402, 24.611], [0.763, 8.23, 20.44], [9.348, 0.032, 16.185], [9.516, 4.019, 20.919], [6.114, 3.962, 23.085], [6.117, 0.15, 24.617], [0.863, 1.295, 24.191], [7.863, 10.329, 22.797], [6.589, 7.521, 17.055], [9.357, 7.976, 16.905], [7.758, 5.482, 19.298], [1.055, 9.052, 18.629], [0.313, 5.175, 19.75], [3.053, 9.977, 18.597], [7.866, 6.551, 24.181], [4.362, 7.799, 22.603], [0.865, 10.33, 22.789], [7.537, 7.026, 20.667], [2.614, 2.592, 24.565], [7.86, 2.552, 22.605], [9.654, 9.57, 20.975], [8.703, 1.339, 17.727], [6.118, 7.841, 24.559], [7.864, 1.3, 24.189], [4.366, 10.326, 22.802], [2.615, 3.96, 23.089], [1.856, 6.458, 20.264], [2.972, 1.223, 19.806], [4.018, 8.376, 18.107], [8.73, 1.656, 19.838], [6.115, 9.213, 23.087], [9.614, 9.216, 23.075], [4.514, 2.385, 20.42], [7.778, 3.58, 19.949], [6.031, 1.08, 20.566], [4.366, 6.546, 24.186], [2.609, 7.844, 24.556], [9.608, 2.596, 24.567], [7.861, 7.801, 22.596], [4.656, 6.773, 17.172], [1.164, 3.415, 19.396], [9.616, 5.406, 24.609], [4.364, 5.075, 22.796], [8.117, 3.24, 17.92], [9.616, 7.847, 24.546], [7.665, 0.005, 20.493], [4.362, 2.548, 22.606], [2.614, 9.212, 23.081], [6.079, 3.721, 20.988], [7.485, 9.263, 14.601], [3.189, 4.03, 20.951], [7.982, 10.03, 18.545], [3.9, 5.898, 20.656], [9.616, 0.152, 24.607], [6.115, 5.4, 24.61], [0.165, 1.297, 17.993], [4.197, 5.763, 18.792], [0.444, 9.439, 16.695], [2.61, 0.15, 24.61], [5.819, 6.309, 21.028], [7.865, 5.079, 22.794], [0.867, 7.801, 22.592], [6.112, 2.592, 24.56], [9.613, 3.964, 23.09], [2.439, 9.253, 20.881], [6.636, 8.836, 20.741], [5.778, 4.886, 16.788], [6.844, 8.247, 13.645], [1.275, 3.173, 17.094], [3.399, 9.013, 14.678], [3.352, 6.867, 15.68], [5.169, 3.158, 18.577], [5.753, 7.447, 14.234], [4.908, 3.679, 17.158], [3.446, 3.966, 16.881], [6.973, 1.374, 13.948], [2.285, 10.363, 16.75], [6.993, 0.708, 16.517], [5.314, 2.529, 16.162], [4.693, 0.492, 17.882], [9.347, 5.574, 14.794], [9.68, 6.868, 20.383], [8.293, 5.585, 16.94], [0.66, 1.47, 20.415], [1.297, 6.218, 14.415], [6.203, 9.173, 12.513], [0.012, 5.19, 17.811], [8.352, 3.035, 14.75]]}, "structure_after_r2SCAN": {"cell_angstrom": [10.5, 10.5, 30.0], "elements": "O Si O O O Si Si Si Si O O Si O O Si O O Si O O O Si O O O O O Si Si Si O O O O O Si O Si O Si O O O Si Si O O O Si Si O O Si O Si O O O O O O Si O O Si O O O O O O Si Hf O O Hf O Hf O Hf O O Hf O Hf O O O O O Hf Hf Hf O O Hf O O O Hf O Hf O Hf O O O O Hf Hf Hf Hf O Hf O O O Hf O O O O O Hf O Hf O O O O Hf O O O O Hf O O O O O Hf O O O P Pr Pr O O O P O Pr O O O O O O Pr Pr Pr O O O", "tags": "0001011010000111101011011110001101000101110000011001111010000110010101112222112111222211111122212211222211112211122221122121221111122111212222111111111111111111111111", "positions_angstrom": [[9.705, 2.914, 5.465], [5.353, 4.503, 6.875], [2.316, 9.972, 5.989], [6.287, 3.578, 10.732], [0.91, 6.389, 7.805], [9.861, 4.338, 14.257], [6.459, 9.714, 11.016], [0.956, 6.766, 6.206], [1.684, 8.372, 11.36], [6.154, 0.969, 8.071], [7.594, 1.298, 5.903], [10.492, 2.656, 8.615], [0.578, 3.699, 7.519], [7.286, 8.763, 10.04], [4.951, 2.704, 11.175], [1.67, 7.432, 10.073], [1.411, 9.889, 10.7], [9.18, 1.547, 6.241], [5.124, 9.994, 10.234], [6.654, 5.392, 6.496], [1.352, 3.144, 11.641], [5.555, 1.527, 16.142], [1.204, 1.643, 8.993], [5.24, 0.663, 14.83], [0.895, 4.133, 14.714], [5.373, 1.834, 12.427], [9.578, 4.098, 12.616], [7.882, 5.614, 7.501], [3.874, 9.891, 6.526], [2.011, 6.292, 8.991], [0.4, 7.718, 12.296], [6.444, 6.223, 10.184], [5.508, 2.968, 6.358], [2.138, 5.593, 12.404], [10.183, 0.298, 5.892], [0.75, 9.684, 6.455], [4.953, 0.424, 5.823], [7.648, 7.231, 9.753], [9.308, 1.839, 7.84], [2.361, 4.429, 11.371], [9.662, 0.238, 9.771], [3.844, 3.824, 11.469], [0.666, 5.363, 5.383], [6.073, 1.426, 6.505], [3.725, 6.947, 6.688], [9.153, 5.271, 6.657], [5.13, 4.514, 8.496], [2.104, 4.894, 9.788], [10.255, 3.095, 11.558], [10.303, 4.247, 6.198], [4.221, 5.457, 6.231], [9.868, 3.281, 9.985], [0.756, 0.103, 9.398], [9.225, 9.496, 12.009], [6.324, 4.693, 9.598], [3.804, 10.355, 8.09], [9.599, 1.632, 12.042], [2.442, 7.147, 5.752], [4.506, 8.368, 6.451], [0.769, 9.697, 8.088], [0.193, 8.203, 5.989], [9.329, 7.887, 12.019], [7.402, 0.537, 11.262], [7.91, 7.113, 8.152], [4.909, 0.551, 9.04], [2.85, 8.456, 12.413], [7.689, 4.542, 8.723], [4.45, 1.871, 9.848], [3.37, 6.848, 8.285], [8.088, 7.557, 13.078], [8.974, 7.032, 10.686], [9.035, 0.361, 11.213], [0.997, 7.384, 23.549], [0.989, 3.382, 21.981], [0.997, 5.908, 22.165], [4.495, 2.13, 23.562], [1.215, 9.148, 14.662], [8.048, 9.755, 16.41], [2.747, 6.234, 23.981], [0.878, 8.946, 19.842], [9.468, 0.652, 15.577], [9.639, 4.82, 20.402], [6.245, 4.794, 22.455], [6.247, 0.982, 23.988], [0.994, 2.127, 23.561], [7.993, 11.161, 22.167], [6.959, 8.224, 17.203], [9.63, 8.663, 16.521], [7.923, 6.178, 18.896], [1.252, 9.821, 18.101], [0.467, 5.868, 19.253], [3.272, 10.615, 18.193], [7.996, 7.383, 23.552], [4.492, 8.631, 21.974], [0.995, 11.162, 22.16], [7.633, 7.948, 19.915], [2.744, 3.424, 23.936], [7.99, 3.384, 21.976], [9.813, 10.382, 20.374], [8.965, 2.218, 17.02], [6.248, 8.673, 23.929], [7.994, 2.132, 23.56], [4.496, 11.158, 22.172], [2.745, 4.792, 22.46], [2.008, 7.224, 19.69], [3.161, 1.986, 19.248], [4.312, 8.99, 17.963], [9.124, 2.459, 19.242], [6.245, 10.045, 22.457], [9.744, 10.048, 22.446], [4.643, 3.251, 19.771], [7.884, 4.218, 19.519], [6.5, 2.311, 19.721], [4.496, 7.378, 23.556], [2.739, 8.676, 23.926], [9.738, 3.428, 23.938], [7.991, 8.633, 21.967], [4.957, 7.558, 16.748], [1.296, 4.105, 19.027], [9.746, 6.239, 23.979], [4.494, 5.907, 22.166], [8.109, 3.989, 17.51], [9.746, 8.679, 23.916], [7.908, 0.921, 19.896], [4.492, 3.38, 21.976], [2.744, 10.044, 22.452], [6.088, 4.704, 20.365], [7.623, 9.757, 14.263], [3.343, 4.825, 20.315], [8.362, 10.857, 18.034], [4.049, 6.679, 19.954], [9.746, 0.984, 23.977], [6.246, 6.232, 23.98], [0.433, 1.945, 17.284], [4.219, 6.35, 18.088], [0.628, 10.198, 16.183], [2.741, 0.982, 23.98], [5.907, 7.311, 20.256], [7.995, 5.911, 22.164], [0.998, 8.633, 21.963], [6.242, 3.425, 23.93], [9.743, 4.796, 22.46], [2.542, 10.093, 20.287], [6.739, 9.86, 20.214], [6.006, 5.57, 16.211], [6.972, 8.489, 13.667], [1.751, 3.813, 16.824], [3.439, 9.748, 14.274], [3.515, 7.758, 15.412], [4.908, 3.879, 17.833], [6.116, 7.758, 14.653], [5.019, 4.403, 16.388], [3.67, 4.774, 15.792], [7.28, 1.763, 13.747], [2.592, 10.931, 16.235], [7.184, 1.36, 16.128], [5.531, 3.13, 15.588], [4.912, 1.164, 17.516], [9.612, 5.919, 14.536], [9.813, 7.662, 19.751], [8.459, 6.238, 16.626], [0.891, 2.04, 19.903], [1.605, 6.711, 14.286], [6.093, 8.99, 12.439], [0.267, 5.802, 17.298], [8.85, 3.267, 14.987]]}, "notes_on_the_results": {"known_limit": "Where our DFT code holds a lanthanide's 4f shell in the core, it uses pslibrary's PAW files with an added f projector. That projector was set by agreement with VASP, so a repeat in VASP isn't wholly independent. "}, "run_times": ["melt and quench of 2 cells with the learned potential PET-MAD, 64 runs (166 atoms): 2,110 to 5,185 s each on 4 vCPUs (AMD EPYC, Intel Xeon).", "r²SCAN relaxation in our DFT code, 127 runs (166 atoms): 153 to 1,042 s each on 16 vCPUs (AMD EPYC, Intel Xeon).", "HSE06 single point in our DFT code, 4 runs (166 atoms): 473 to 722 s each on 16 vCPUs (AMD EPYC)."]}